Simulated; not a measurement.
{"film": "amorphous In–Zn oxide (In:Zn = 1:2)", "defect": "an oxygen vacancy", "method": "Plane-wave PAW DFT in VASP 6.6.1, with the potentials In_d, Ga_d_GW, Zn, O and H, at 450 eV, in a periodic amorphous cell of about 72 metal atoms, made self-consistent at the one k-point (¼, ¼, ¼). Each run begins with a rough one in PBEsol, which in a charged cell gives a BRMIX warning, as it starts from neutral atoms. Every run is a single point at a structure that r²SCAN relaxed in our DFT code, in a cell that a learned potential had quenched. A defect's structure is a minimum from a search about one site. It needn't be the lowest there, nor its charge the stable one. The cell has one defect for about 100 O, and a uniform background cancels any charge. Its O are matched to the perfect film's by the least movement, which also names any vacant site, and a distance from the defect is from the nearest of that site and its H. r²SCAN and LAK are meta-GGAs, and HSE06 is a screened hybrid. A hyperfine coupling, as ESR or ENDOR sees it, is between the cell's one unpaired electron and a nucleus, with the atoms at rest, scalar relativity and no spin–orbit coupling. It has an isotropic (Fermi contact) part and a dipolar one, and its principal values include both. The core's polarisation is included for O, and left out for the metals. The nuclear g-factors are 5.586 for ¹H, −0.758 for ¹⁷O, 1.231 for ¹¹⁵In, 1.344 for ⁶⁹Ga and 0.350 for ⁶⁷Zn, from PySCF's table. An atom's spin is that within its own sphere, so the atoms' spins add up to less than one, and H's small sphere holds only about 37% of a neutral H atom's. The spread is the share of the atoms over which the spin lies, by the participation ratio of their spins' sizes. The pattern's standard deviation is that in field of all the ESR lines together, resolved splittings included, from the couplings of all the cell's In, Ga and H, taken as those isotopes, over all directions, at a g of 2 and in a much greater field. It isn't one line's width, and where one nucleus gives most of it, ESR may see separate lines. In, Ga and Zn count as bonded to O within 2.65, 2.35 and 2.5 Å, and to H within 2.45, 2.2 and 2.25, and H to O within 1.3.", "film's_making": "The film is modelled by 7 cubic, periodic and stoichiometric cells of 156 atoms, with no surface and no hydrogen of their own. A learned potential cooled each from a melt, at 10 K/ps from 1,900 to 700 K, at no pressure. 1 more of this film's cells was dropped for beginning to crystallise. r²SCAN relaxed the cells to zero pressure, though a cube keeps a shear stress of about 1 GPa, and aged them: it put a vacancy (neutral, and +2) or a proton at each O, or a hydride beside each metal atom, relaxed, undid that and relaxed again, and kept any form that was over 0.04 eV lower with no O–O or metal–metal bond. A wider search can still find lower ones. A sputtered or ALD film isn't made so, and its structure may differ.", "known_errors": "Such a form is almost never the stable one, and many sites have none. Of about 2,100, 99% lay over the mean of the two neighbouring charges in HSE06, and a neutral H atom by 1.7 to 3.2 eV. In eight small radicals in r²SCAN, each element's largest principal values were on average within 3% of those of PySCF with all electrons. In another, whose spin lies in a p orbital of O, r²SCAN's isotropic part there was 50% too large, and HSE06's 4%. At a Zn with spin in its d shell, the core's term that is left out can exceed the isotropic coupling. In six defects' cells in r²SCAN, four k-points moved the largest isotropic coupling by at most 3%, though in three the gap closed, so a larger cell, which wasn't tried, might not hold the electron so. LAK's and HSE06's values are at r²SCAN's structure, and would differ at their own. No second code has repeated a film.", "lab_check": "Against the largest principal values at ten nuclei, of interstitial Zn in ZnSe, H in CaF₂, muonium in MgO and the radicals ZnH, GaO and InO, HSE06's median miss was 5%, with eight within 30%, which passes our bars of 15% and three quarters. r²SCAN's was 5%, and LAK's 6%. But the only Ga and In among them, in GaO and InO, were 46 and 68% too small in HSE06, 30 and 44% in r²SCAN, and 10 and 12% in LAK. We found no measured coupling of a vacancy, or in a film.", "series": "Hyperfine couplings: oxygen vacancies in amorphous In–Zn oxide (In:Zn = 1:2)", "cell": {"name": "cell 7, site 108", "atoms_with_no_defect": "In24 Zn48 O84", "side_Å": 12.44, "film's_density_g/cm³": 6.17}, "charge": "+1", "metals_about_the_vacant_site_in_the_perfect_film": "InZn3", "atoms_within_4_Å_of_the_defect_or_described_below,_by_their_numbers_in_this_cell,_xyz_in_Å": "the vacant site: 0.00 0.00 0.00; Zn 30: 1.61 -0.05 0.98; Zn 31: -1.93 -0.02 1.57; In 4: 1.10 1.91 -1.23; Zn 68: -0.39 -1.72 -2.09; O 105: -2.66 1.04 0.18; O 146: -0.77 1.71 -2.25; Zn 35: -2.34 0.62 -1.72; O 140: 1.31 0.22 2.83; O 88: 2.81 0.34 -1.44; O 82: 2.79 -1.47 0.77; O 141: 0.54 -0.63 -3.24; O 98: -2.23 -1.25 -2.21; O 149: -2.24 -1.83 1.99; O 127: 0.24 -3.41 -1.58; O 85: -1.67 0.96 3.25; Zn 51: 2.42 -0.77 -3.03; O 137: -1.03 3.58 1.41; In 20: 3.57 -3.08 1.88; In 8: 4.23 -1.08 -0.68", "about_this_form": ["The perfect film here is a lower form of the cell, to which the search for this defect led."], "electrons": "one more than O²⁻, OH⁻, H⁻ and H₂ need", "spin's_spread": {"r²SCAN": 0.064, "LAK": 0.061, "HSE06": 0.051}, "atom_with_the_most_spin_in_its_sphere": {"r²SCAN": "Zn 30", "LAK": "In 4", "HSE06": "In 4"}, "nuclei,_which_are_any_H_and_the_atoms_with_the_most_spin_or_contact_density": [{"nucleus": "¹¹⁵In of atom 4", "neighbours": "O at 2.07, 2.14, 2.17 and 2.33 Å; nearest metal Zn at 3.01 Å", "from_the_defect_Å": 2.53, "in_the_perfect_film": "O at 2.07, 2.14, 2.20, 2.29, 2.31 and 2.46 Å; nearest metal Zn at 3.11 Å", "moved_from_there_Å": 0.33, "spin_in_s,_p_and_d": {"r²SCAN": "0.058 0.049 0.006", "LAK": "0.061 0.054 0.004", "HSE06": "0.071 0.052 0.007"}, "isotropic_coupling_MHz": {"r²SCAN": 1731, "LAK": 1696, "HSE06": 1971}, "principal_values_MHz": {"r²SCAN": [1673, 1675, 1845], "LAK": [1633, 1636, 1819], "HSE06": [1906, 1908, 2099]}}, {"nucleus": "⁶⁷Zn of atom 30", "neighbours": "O at 1.86 and 1.89 Å; nearest metal In at 3.01 Å", "from_the_defect_Å": 1.89, "in_the_perfect_film": "O at 1.88, 1.92, 1.93 and 2.23 Å; nearest metal In at 3.11 Å", "moved_from_there_Å": 0.24, "spin_in_s,_p_and_d": {"r²SCAN": "0.056 0.049 0.009", "LAK": "0.058 0.052 0.009", "HSE06": "0.059 0.050 0.008"}, "isotropic_coupling_MHz": {"r²SCAN": 252, "LAK": 252, "HSE06": 260}, "principal_values_MHz": {"r²SCAN": [242, 248, 267], "LAK": [241, 246, 267], "HSE06": [250, 254, 275]}}, {"nucleus": "¹⁷O of atom 88", "neighbours_(and_how_many_O_each_metal_has)": "Zn at 1.98 Å (4 O), Zn at 2.01 Å (4 O), In at 2.15 Å (5 O), In at 2.33 Å (4 O)", "from_the_defect_Å": 3.18, "in_the_perfect_film": "Zn at 2.06 Å (5 O), In at 2.20 Å (6 O), Zn at 2.23 Å (4 O), In at 2.23 Å (5 O), Zn at 2.28 Å (4 O)", "moved_from_there_Å": 0.99, "spin_in_s,_p_and_d": {"r²SCAN": "0.009 0.095 0.000", "LAK": "0.010 0.096 0.000", "HSE06": "0.011 0.095 0.000"}, "isotropic_coupling_MHz": {"r²SCAN": -81, "LAK": -86, "HSE06": -89}, "principal_values_MHz": {"r²SCAN": [-63, -63, -117], "LAK": [-69, -69, -120], "HSE06": [-70, -70, -126]}}, {"nucleus": "¹⁷O of atom 140", "neighbours_(and_how_many_O_each_metal_has)": "Zn at 1.89 Å (2 O), Zn at 2.00 Å (4 O), Zn at 2.00 Å (4 O), Zn at 2.02 Å (4 O)", "from_the_defect_Å": 3.13, "in_the_perfect_film": "Zn at 1.92 Å (4 O), Zn at 1.98 Å (4 O), Zn at 1.98 Å (4 O), Zn at 1.99 Å (4 O)", "moved_from_there_Å": 0.11, "spin_in_s,_p_and_d": {"r²SCAN": "0.004 0.049 0.000", "LAK": "0.004 0.054 0.000", "HSE06": "0.004 0.045 0.000"}, "isotropic_coupling_MHz": {"r²SCAN": -30.7, "LAK": -34.0, "HSE06": -30.8}, "principal_values_MHz": {"r²SCAN": [-20.8, -21.2, -50.1], "LAK": [-24.0, -24.2, -53.7], "HSE06": [-21.6, -22.1, -48.8]}}, {"nucleus": "¹¹⁵In of atom 20", "neighbours": "O at 2.10, 2.11, 2.17, 2.19 and 2.20 Å; nearest metal Zn at 2.90 Å", "from_the_defect_Å": 5.07, "in_the_perfect_film": "O at 2.06, 2.08, 2.18, 2.19 and 2.22 Å; nearest metal Zn at 2.95 Å", "moved_from_there_Å": 0.14, "spin_in_s,_p_and_d": {"r²SCAN": "0.001 0.001 0.001", "LAK": "0.001 0.001 0.001", "HSE06": "0.001 0.001 0.001"}, "isotropic_coupling_MHz": {"r²SCAN": 34.5, "LAK": 31.8, "HSE06": 35.7}, "principal_values_MHz": {"r²SCAN": [32.7, 33.1, 37.8], "LAK": [29.9, 30.1, 35.3], "HSE06": [34.0, 34.1, 39.1]}}, {"nucleus": "¹¹⁵In of atom 8", "neighbours": "O at 2.07, 2.08, 2.14, 2.15 and 2.17 Å; nearest metal Zn at 2.94 Å", "from_the_defect_Å": 4.42, "in_the_perfect_film": "O at 2.05, 2.06, 2.14, 2.19 and 2.23 Å; nearest metal Zn at 3.02 Å", "moved_from_there_Å": 0.09, "spin_in_s,_p_and_d": {"r²SCAN": "0.000 -0.001 0.001", "LAK": "-0.001 -0.001 0.001", "HSE06": "0.000 -0.001 0.001"}, "isotropic_coupling_MHz": {"r²SCAN": -13.4, "LAK": -16.8, "HSE06": -2.9}, "principal_values_MHz": {"r²SCAN": [-11.6, -14.1, -14.6], "LAK": [-14.9, -17.4, -17.9], "HSE06": [-0.5, -3.9, -4.2]}}], "ESR_pattern's_standard_deviation_mT": {"whole": {"r²SCAN": 177.9, "LAK": 174.3, "HSE06": 202.5}, "without_the_nucleus_that_adds_most": {"r²SCAN": 4.1, "LAK": 3.9, "HSE06": 4.1}}, "run_times": ["r²SCAN single point with spin, and hyperfine couplings, in VASP (155 atoms): 2,347 s on 16 vCPUs (AMD EPYC).", "LAK single point with spin, and hyperfine couplings, in VASP (155 atoms): 2,678 s on 16 vCPUs (AMD EPYC).", "HSE06 single point with spin, and hyperfine couplings, in VASP (155 atoms): 3,058 s on 32 vCPUs (AMD EPYC)."]}